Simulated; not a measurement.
{"formula": "BiCu3Cr4O12", "space_group": "Im-3", "property": "orbital make-up of the electronic states", "method": {"name": "r²SCAN+U (U = 3 eV on Cu and 1 eV on Cr), with Löwdin's projections of the states", "program": "our DFT code", "known_error": "In our tests on eleven compounds of Cr to Ni, VASP's U, which acts on other orbitals than our DFT code's, gave the d states 1 to 9 points more of the valence edge, in one made the lowest empty state another band's, and moved the d states' centre up by up to 0.4 eV and the anion's p down by up to 0.6 in the five where those were compared, while another choice of orbitals often changes a share by 10 to 60% of itself."}, "notes": ["Our DFT code projects the states on free atoms' orbitals, made orthogonal by Löwdin's method, and our own script averages over energy, so counts and shares are approximate.", "A shell's centre is the mean energy of the middle 80% of its filled states, over all its element's atoms, and its marks are the means around their 10% and 90% points. Its count includes its share of the bonds, so a formally empty shell has one too.", "What a shell has below the lowest energy that is counted, as in the 2s bands of N, O and F, is left out, so its count can be short.", "Energies are from the Fermi level, and states are counted down to −12 eV, or −17 for Bi 6s. A shell may have gaps between its marks, so its centre is a mean and needn't be a level. Weight in a distant band can pull a mark far out, and the centre too.", "The U lowers the filled states of the shell that it acts on and raises the empty ones, so these figures depend on its size.", "Densities of states are of both spins, and are converged to about 5%, except beside narrow peaks and in dips. Those at the Fermi level are averaged over about 0.1 eV, so beside a steep edge they take in its tail.", "The rest of the states lies in shells that aren't named, such as most elements' outer s, or in no orbital, as between the atoms. Most metals' empty p shells aren't projected on, so their neighbours' counts and shares take in part of that weight.", "These states are calculated without spin–orbit coupling, which would split Bi 6p.", "The remaining notes are on the crystal's structure and ground state.", "r²SCAN+U can choose the wrong magnetic order, or give one to a crystal that really has none."], "caution": "The crystal's structure or ground state is in some doubt; see the notes after the results.", "values": {"filled_shells": {"Bi 6s": {"electrons_per_atom": 1.8, "centre_eV": -8.74, "lower_mark_eV": -10.5, "upper_mark_eV": -1.8}, "Bi 6p": {"electrons_per_atom": 1.2, "centre_eV": -4.77, "lower_mark_eV": -6.5, "upper_mark_eV": -1.8}, "Cu 3d": {"electrons_per_atom": 9.2, "centre_eV": -3.51, "lower_mark_eV": -5.8, "upper_mark_eV": -1.8}, "Cr 3d": {"electrons_per_atom": 4.0, "centre_eV": -3.16, "lower_mark_eV": -6.1, "upper_mark_eV": -0.5}, "O 2p": {"electrons_per_atom": 5.0, "centre_eV": -3.67, "lower_mark_eV": -6.1, "upper_mark_eV": -1.2}}, "states_at_the_fermi_level_per_eV_per_atom": 0.2, "mean_states_per_eV_per_atom_in_ranges_from_the_fermi_level": {"−1.5 to 0 eV": 0.53, "−0.3 to 0 eV": 0.27, "0 to 0.3 eV": 0.3, "0 to 1.5 eV": 0.1}, "shares_at_the_fermi_level_percent": {"Cr 3d": 52, "O 2p": 42, "Bi 6p": 2, "Cu 3d": 1, "the rest": 3}, "states_at_the_fermi_level_per_eV_per_atom_of_its_element": {"Bi 6s": 0.001, "Bi 6p": 0.099, "Cu 3d": 0.009, "Cr 3d": 0.53, "O 2p": 0.14}}, "structure": {"cell": {"a": 7.305}, "sites": [["Bi", "2a", 0, 0, 0], ["Cu", "6b", 0, 0.5, 0.5], ["Cr", "8c", 0.25, 0.25, 0.25], ["O", "24g", 0, 0.1804, 0.3015]], "relaxed_in": "r²SCAN+U (U = 3 eV on Cu and 1 eV on Cr)", "starting_structure": "a calculated one from the Alexandria database"}, "ground_state": {"method": "r²SCAN+U", "program": "our DFT code", "energy_above_hull_meV_per_atom": 32, "magnetic_order": "ferrimagnetic"}, "notes_on_the_results": {"notes": ["Within 1.5 eV of the Fermi level the density of states, per eV and atom and averaged over about 0.1 eV, is highest (0.81) at −1.35 eV. Within 1.5 eV of the Fermi level it is lowest (0.000) at +1.35 eV.", "The remaining notes are on the crystal's structure and ground state.", "The electrons with a U may settle in several states, and this is the lowest that a search found in this cell.", "The ground state's Fermi level lies about 0.9 eV below a gap of about 1.0 eV, with 3 holes between them for every 20 atoms.", "The crystal comes out as a metal with its U, which suits insulators: a U favours moments, and an order of charges or orbitals that would open a gap can be missed."]}, "run_times": {"this_property": ["Our DFT code, r²SCAN+U single point with density of states (20 atoms, 7×7×7 k-mesh, 13×13×13 k-mesh for the density of states, spin-polarised): 41 s on 16 vCPUs (AMD EPYC)."]}}